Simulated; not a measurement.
{"formula": "Sc3ZnN", "space_group": "Imma", "property": "relaxed structure and formation energy", "method": {"name": "r²SCAN", "program": "dft", "known_error": "On compounds other than oxides and halides in our tests, it missed measured formation enthalpies by 0.06 eV per atom and volumes by 1.6% on average. Its competing phases and elements may have used one too. Put on one zero, their energies agreed within 0.13 meV per atom in nine of ten, but about one magnetic run in fifty ended in another state."}, "notes": ["A learned potential took the relaxation's first steps, and DFT finished it. No distortion of lower symmetry was looked for, except any that an order of spins or orbitals brings, so the crystal may be unstable against one.", "The hull is built from a list of measured and predicted phases of these elements, in the same method. Most of those were relaxed by a learned potential and then loosely by DFT, which in a few left the potential's cell as it was.", "In our tests the cohesive energies of 22 transition metals missed by 0.4 eV per atom on average, and a compound carries its elements' errors in proportion.", "A label such as Sc1 counts that element's sites, in the structure's order.", "The formation energy is relative to hcp Sc (ferromagnetic in r²SCAN, unlike the real metal; the moments lower it by about 40 meV per atom), hcp Zn and N₂ molecules."], "caution": "Some of these results are doubtful; see the notes after them.", "structure": {"cell": {"a": 6.21, "b": 8.728, "c": 6.176}, "sites": [["Sc", "4e", 0, 0.25, 0.0558], ["Sc", "8g", 0.25, 0.5282, 0.25], ["Zn", "4e", 0, 0.25, 0.5043], ["N", "4a", 0, 0, 0]], "relaxed_in": "r²SCAN", "before_relaxation": {"source": "a calculated one from the Alexandria database", "space_group": "Imma", "cell": {"a": 6.227, "b": 8.741, "c": 6.189}, "sites": [["Sc", "4e", 0, 0.25, 0.0582], ["Sc", "8g", 0.25, 0.5293, 0.25], ["Zn", "4e", 0, 0.25, 0.5047], ["N", "4a", 0, 0, 0]]}}, "values": {"formation_energy_eV_per_atom": -1.109, "energy_above_hull_meV_per_atom": 0, "cohesive_energy_eV_per_atom": 4.78, "band_gap_eV": 0.0, "states_at_fermi_level_per_eV_per_atom": 0.11, "unenhanced_sommerfeld_coefficient_mJ_per_K2_per_mol_of_atoms": 0.26, "density_g_per_cm3": 4.25, "volume_Å3_per_atom": 16.74, "magnetic_order": "none", "dimensions_of_bonding": 3, "is_polar": false, "nearest_neighbours_Å": {"Sc–N": 2.2, "Sc–Zn": 2.77}, "neighbours": {"Sc1": "2 N at 2.21 Å (162° apart), 4 Zn (1 at 2.77, 2 at 3.13 and 1 at 3.41 Å) and 8 Sc at 3.12 Å", "Sc2": "2 N at 2.20 Å (167° apart), 4 Zn (2 at 2.91 and 2 at 3.28 Å) and 8 Sc (2 at 3.11, 4 at 3.12 and 2 at 3.13 Å)", "Zn": "12 Sc at 2.77 to 3.41 Å", "N": "6 Sc (4 at 2.20 and 2 at 2.21 Å) [NSc₆ octahedron]"}, "lowest_mixture_of_other_formulas": [{"formula": "Sc2Zn", "space_group": "Pnma", "share_of_atoms": 0.48, "formation_energy_eV_per_atom": -0.295, "structure_is_from": "OQMD"}, {"formula": "Sc6N5", "space_group": "C2/m", "share_of_atoms": 0.44, "formation_energy_eV_per_atom": -2.002, "structure_is_from": "Alexandria"}, {"formula": "ScZn", "space_group": "Pm-3m", "share_of_atoms": 0.08, "formation_energy_eV_per_atom": -0.407, "structure_is_from": "the Materials Project"}], "energy_above_that_mixture_meV_per_atom": -54}, "notes_on_the_results": {"notes": ["The states at the Fermi level are averaged over about 0.1 eV. Its bands overlap so little that this average may be what gives it most of them, so they and the Sommerfeld coefficient are only rough.", "Another structure of this formula, one from OQMD in space group R-3c, is level with the crystal, and has nearly the same volume.", "No lower state came from starting with parallel spins.", "It has no gap, as the valence and conduction bands overlap, by at least 0.13 eV.", "Its bands, in r²SCAN, touch or overlap only slightly, and that functional can close a real gap."]}, "run_times": {"relaxation_and_ground_state": ["The learned potential PET-MAD, first guess at the structure, which DFT may not use (10 atoms): 12 s on 4 vCPUs (AMD EPYC).", "r²SCAN single point, 5 runs (10 atoms): from 8 s (192 k-points, light settings) to 20 s (8×8×8 k-mesh) on 4 vCPUs (AMD EPYC), summing to 68 s.", "r²SCAN relaxation (10 atoms, 6×6×6 k-mesh, 5 steps): 9 s on 16 vCPUs (Intel Xeon).", "r²SCAN single point with band energies, 2 runs (10 atoms, 300 k-points): 9 s (bands at 225 k-points) and 21 s (bands at 678 k-points) on 16 vCPUs (AMD EPYC).", "r²SCAN single point with band energies, 2 runs (10 atoms, 300 k-points): 12 s (bands at 25 k-points) and 15 s (bands at 27 k-points) on 4 vCPUs (AMD EPYC).", "Together these used 18 vCPU-minutes."]}}